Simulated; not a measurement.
{"formula": "Tl2Ag2TeS4", "space_group": "C2/m", "property": "electric field gradients and quadrupole couplings", "method": {"name": "r²SCAN", "program": "dft", "known_error": "In our tests on 74 crystals, 83 quadrupole couplings of various elements lay typically 10% from the measured ones, and within 25% four times in five, though small ones can be far off."}, "notes": ["The gradients are for atoms at rest. Vzz is the tensor's principal value of largest size. A coupling is the size of eQVzz/h, for the isotope's tabulated quadrupole moment Q (Stone, IAEA, INDC(NDS)-0833, 2021). A site's number counts its element's sites in the structure's order.", "Spin–orbit coupling is left out, which can move the gradients at and beside Tl and Te. In our tests it moved some heavy elements' by next to nothing, and Bi's in Bi₂Se₃ by over half.", "We haven't compared a gradient at Tl with measurement, so the known error doesn't cover it.", "The remaining notes are on the crystal's structure and ground state.", "r²SCAN puts Cu's and Ag's filled d levels too high, so such a compound's gap is typically 0.6 to 1.1 eV too narrow, and can close."], "caution": "Some of these results are doubtful; see the notes after them.", "structure": {"cell": {"a": 15.36, "b": 4.037, "c": 7.594, "beta": 113.26}, "sites": [["Tl", "4i", 0.1431, 0, 0.5647], ["Ag", "4i", 0.3175, 0, 0.0356], ["Te", "2a", 0, 0, 0], ["S", "4i", 0.1916, 0, 0.1985], ["S", "4i", 0.495, 0, 0.2365]], "relaxed_in": "r²SCAN", "starting_structure": "a calculated one from the Alexandria database"}, "values": {"sites": {"Tl": {"Vzz_1e21_V_per_m2": -6.18, "asymmetry": 0.34}, "Ag": {"Vzz_1e21_V_per_m2": -2.56, "asymmetry": 0.57}, "Te": {"Vzz_1e21_V_per_m2": 6.77, "asymmetry": 0.66}, "S1": {"Vzz_1e21_V_per_m2": 8.36, "asymmetry": 0.98, "isotope": "33S", "quadrupole_coupling_size_MHz": 14.0, "highest_NQR_line_MHz": 8.06}, "S2": {"Vzz_1e21_V_per_m2": -7.88, "asymmetry": 0.59, "Vzz_axis": "at 15° to its shortest bond (to Ag)", "isotope": "33S", "quadrupole_coupling_size_MHz": 13.2, "highest_NQR_line_MHz": 6.98}}}, "ground_state": {"method": "r²SCAN", "program": "dft", "energy_above_hull_meV_per_atom": 69, "magnetic_order": "none"}, "notes_on_the_results": {"notes": ["By Löwdin's projections, S1's p orbital along the axis of Vzz holds 1.41 electrons, and the two across it 1.66 each on average; S2's p orbital along the axis of Vzz holds 1.70 electrons, and the two across it 1.46 each on average. These counts move charge from anions to cations, so they compare only between sites with like neighbours, and to about 0.03 electron. In our tests such counts followed large changes of a gradient, but not always those of about 10%.", "Where the asymmetry is near 1, Vzz's sign and axis say little."]}, "run_times": {"this_property": ["r²SCAN single point with electric field gradients (9 atoms, 200 k-points): 11 s on 4 vCPUs (AMD EPYC).", "r²SCAN single point (9 atoms, 200 k-points): 11 s on 4 vCPUs (AMD EPYC).", "Together these used 88 vCPU-seconds."]}}